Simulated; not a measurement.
{"formula": "Ta4VRu5", "space_group": "P4/mmm", "property": "plasma frequency and Fermi velocity", "method": {"name": "r²SCAN", "program": "The DFT code and BoltzTraP2 26.3.1", "known_error": "In our tests on 28 metals, its plasma frequencies missed the measured ones by 13% in the median and were mostly too high, most of all in the magnets Fe and FeSn, at 1.7 and 2.6 times the measured."}, "notes": ["BoltzTraP2 interpolated the bands from 2240 irreducible k-points. The sums over the Fermi surface are at 300 K, without spin–orbit coupling. The plasma frequency is Drude's, unscreened. All electrons are taken to have one mean free path λ, which isn't calculated. Correlations that make electrons heavier are left out."], "values": {"plasma_frequency_eV": 4.75, "rms_fermi_velocity_1e5_m_per_s": 3.93, "resistivity_times_mean_free_path_1e-16_ohm_m2": 9.86, "lowest_plasma_frequency_eV": 3.54, "highest_plasma_frequency_eV": 5.25, "resistivity_times_mean_free_path_along_best_axis_1e-16_ohm_m2": 8.34, "resistivity_times_mean_free_path_along_worst_axis_1e-16_ohm_m2": 15.5}, "structure": {"cell": {"a": 3.011, "c": 16.839}, "sites": [["Ta", "2g", 0, 0, 0.1934], ["Ta", "2g", 0, 0, 0.3981], ["V", "1a", 0, 0, 0], ["Ru", "1d", 0.5, 0.5, 0.5], ["Ru", "2h", 0.5, 0.5, 0.0855], ["Ru", "2h", 0.5, 0.5, 0.3007]], "relaxed_in": "r²SCAN", "starting_structure": "a calculated one from the Alexandria database"}, "ground_state": {"method": "r²SCAN", "program": "dft", "energy_above_hull_meV_per_atom": 79, "magnetic_order": "none"}, "notes_on_the_results": {"notes": ["The plasma frequency is 5.25 eV in the ab plane and 3.54 along c, with a root mean square of 4.75. On their own k-mesh, these sums have 0.85 states per eV and atom at the Fermi level.", "The resistivity times λ is 8.34 × 10⁻¹⁶ Ω m² in the ab plane and 15.5 along c, with a harmonic mean of 9.86."]}, "run_times": {"this_property": ["r²SCAN single point with band energies (10 atoms, 324 k-points, bands at 63 k-points): 16 s on 4 vCPUs (Intel Xeon).", "r²SCAN single point with band energies, 10 runs (10 atoms, 324 k-points): from 8 s (bands at 156 k-points) to 22 s (bands at 900 k-points) on 16 vCPUs (AMD EPYC), summing to 2.6 min.", "BoltzTraP2, band interpolation and Boltzmann transport, 5 runs (10 atoms): from 4 s (13 bands, 63 irreducible k-points) to 39 s (15 bands, 2,240 irreducible k-points) on 4 vCPUs (AMD EPYC), summing to 78 s.", "Together these used 48 vCPU-minutes."]}}